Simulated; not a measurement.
{"formula": "Cs3ZnBr5", "space_group": "I4/mcm", "property": "refractive index and optical absorption", "method": {"name": "r²SCAN+rVV10 by independent particles, moved to HSE06's gap, without excitons, local fields, phonons or spin–orbit coupling", "program": "dft", "known_error": "In our tests on 54 crystals with direct gaps over 1.2 eV, it missed the refractive index measured below the gap by 3% on average, while Abbe numbers were about a quarter too high, and absorption near the edge was often only half the measured."}, "notes": ["The onsets rest on HSE06's gap, which is too narrow in such halides, and leave out excitons, which lower a real edge and so take back part of that error. In our tests on five, that gap lay from 1.5 eV under the measured edge of absorption to 0.3 above it.", "The remaining notes are on the crystal's structure and ground state.", "The gap of a halide in r²SCAN+rVV10 is typically 25 to 35% too narrow, by our tests."], "caution": "Some of these results are doubtful; see the notes after them.", "structure": {"cell": {"a": 9.485, "c": 15.068}, "sites": [["Cs", "4a", 0, 0, 0.25], ["Cs", "8h", 0.1578, 0.6578, 0], ["Zn", "4b", 0, 0.5, 0.25], ["Br", "4c", 0, 0, 0], ["Br", "16l", 0.145, 0.645, 0.3435]], "relaxed_in": "r²SCAN+rVV10", "starting_structure": "a calculated one from the Materials Project"}, "values": {"refractive_index_at_long_wavelengths": 1.73, "electronic_permittivity": 2.99, "refractive_index_at_589_nm": 1.76, "birefringence_at_long_wavelengths": 0.0, "birefringence_at_589_nm": 0.0, "abbe_number": 36, "onset_of_direct_absorption_at_1_per_μm_eV": 5.13, "onset_above_band_gap_eV": 0.08, "onset_of_direct_absorption_at_10_per_μm_eV": 6.0, "direct_absorption_at_589_nm_per_μm": 0, "efficiency_of_an_ideal_solar_cell_0.5_μm_thick_by_direct_absorption_percent": 0.0}, "measured": ["Measured: refractive index 1.682 (at 589 nm, least principal value).", "Measured: refractive index 1.686 (at 589 nm, greatest principal value)."], "ground_state": {"method": "r²SCAN+rVV10", "program": "dft", "energy_above_hull_meV_per_atom": 0, "magnetic_order": "none"}, "notes_on_the_results": {"notes": ["Every transition is moved up by 0.68 eV, which makes the least direct gap 5.07 eV, as in HSE06. That is also its band gap, to within 0.02 eV.", "The transition across r²SCAN+rVV10's least direct gap, at Γ, is allowed: its Kane energy 2|p|²/m is 1.88 eV, as a mean over polarisations (2.8 across c and 0.00 along c). That is summed over the 2 transitions within about 0.03 eV of the lowest.", "The polarisations' onsets lie close together: their spread, from where one reaches 1 per μm to where all do, is 0.04 eV.", "Up to 12 eV, the mean ε₂, smoothed, has peaks of 2.2 at 6.8 eV, 6.0 at 7.9 eV and 4.4 at 9.0 eV.", "Spin–orbit coupling, which is left out, narrows the least direct gap by 0.16 eV, and may move the onsets by as much."]}, "run_times": {"this_property": ["HSE06 single point with band energies (18 atoms, 2×2×2 k-mesh, bands at 2 k-points): 20 s on 16 vCPUs (AMD EPYC).", "r²SCAN+rVV10 single point with independent-particle optics, 2 runs (18 atoms, 3×3×3 k-mesh): 57 s (1 k-point for the optics, 53 empty bands) and 6.8 min (114 empty bands) on 4 vCPUs (AMD EPYC).", "Together these used 36 vCPU-minutes."]}}